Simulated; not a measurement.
{"formula": "Ba2PaAs3", "space_group": "C2/m", "property": "band gap", "method": {"name": "HSE06, without phonons or spin–orbit coupling, but for the values that name the coupling", "program": "dft", "known_error": "In our three tests on gaps that end in an empty f level, HSE06 without spin–orbit coupling lay 0 to 1.1 eV above the measured optical gap."}, "notes": ["HSE06's band edges were sought on its k-mesh, at points where the ground state's bands lie at or near their edges, and where its own levels pointed to a narrower gap. So a place that symmetry doesn't fix is usually taken from those bands, and is only rough.", "The change that spin–orbit coupling makes to the gap is from HSE06 made self-consistent with it.", "Coordinates of k are in the reciprocal axes of the conventional cell.", "The remaining notes are on the crystal's structure and ground state.", "Few compounds of Pa have been made, so a missing competing phase is likelier than usual."], "structure": {"cell": {"a": 7.685, "b": 13.291, "c": 7.888, "beta": 109.04}, "sites": [["Ba", "2a", 0, 0, 0], ["Ba", "2d", 0, 0.5, 0.5], ["Ba", "4g", 0, 0.3405, 0], ["Pa", "4h", 0, 0.1677, 0.5], ["As", "4i", 0.2002, 0, 0.7074], ["As", "8j", 0.2441, 0.1848, 0.289]], "relaxed_in": "r²SCAN+rVV10", "starting_structure": "a calculated one from the Alexandria database"}, "values": {"band_gap_eV": 1.17, "gap_type": "indirect", "valence_top_at": "near k = (0.53, 0, −0.53)", "conduction_bottom_at": "zone-boundary point k = (0, 1, 0)", "least_direct_gap_eV": 1.25, "least_direct_gap_at": "zone-boundary point k = (0, 1, 0)", "band_gap_with_spin_orbit_eV": 1.15, "least_direct_gap_with_spin_orbit_eV": 1.21}, "ground_state": {"method": "r²SCAN+rVV10", "program": "dft", "energy_above_hull_meV_per_atom": 0, "band_gap_eV": 0.91, "band_gap_with_spin_orbit_eV": 0.9, "magnetic_order": "none"}, "run_times": {"this_property": ["HSE06 single point with band energies, 2 runs (12 atoms): 41 s (12 k-points, bands at 1 k-point) and 2.7 min (36 k-points, bands at 6 k-points) on 16 vCPUs (AMD EPYC).", "HSE06+SOC single point with band energies (12 atoms, 12 k-points, bands at 1 k-point): 3.8 min on 32 vCPUs (Intel Xeon).", "Together these used 2.9 vCPU-hours."]}}